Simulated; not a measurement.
{"material": "amorphous In₆₁Sn₃₉ oxide", "family": "amorphous oxide semiconductors", "design": {"base": "Sn", "second": "In", "second_percent": 61, "third": null, "third_percent": 0, "fourth": null, "fourth_percent": 0}, "nominal_atomic_percent": {"In": 22.63, "O": 62.89, "Sn": 14.47}, "method": "One cell of this glass, which learned potentials quenched from the melt and DFT then relaxed. One cell's values scatter about the glass's. Springs kept the hot anions from pairing. So fast a quench leaves more disorder than a real glass has, and the composition may really crystallise or unmix. VASP then calculated the cells in r²SCAN+rVV10 at one k-point, without spin. A cell counts as relaxed if no force is over 0.15 eV/Å. A learned potential proposes how the ions follow a strain or a field, and directions in which it slides are pinned. That can leave one cell's modulus a fifth too high. The moduli are Voigt's averages, an upper bound. Neighbours are counted within 1.32 times the cation's usual distance to its three nearest anions, and their means are over the cations. The mean bond length averages each kind of bond's median. The formation energy is from the elements' crystals and molecules, whose runs had their own cutoff and k-meshes, with no correction. The electrons' responses are plain r²SCAN's. ε∞ is from our DFT code, by perturbation theory on a 3×3×3 mesh, with the cells as VASP had relaxed them. The ions' part of κ is VASP's, with Born charges from a finite field at one k-point. The spectrum is VASP's, of independent electrons on a 3×3×3 mesh, with the empty bands raised by HSE06's shift. Tauc's line is fitted where α is 30,000 to 200,000 per cm, and no gap is given where it ends well below the cells' lowest transitions. The index is at 633 nm, from our DFT code's ε∞, with that spectrum's dispersion.", "check_against_measurements": {"summary": "Against measurements on dense films and bulk glasses of oxides and oxynitrides, this method's mean error, and its root-mean-square error in a change, were: density 1% low and 5% (45 cases); Young's modulus 18% low and 21% (29 cases); index 1% high and 3% (34 cases); dielectric constant κ 3% low and 37% (76 cases); Tauc gap 13% low and 23% (31 cases, and 1 with no value). Over amorphous materials of all sorts, they were 1% high and 2% for 50 bond lengths, and 1% high and 13% for 53 coordination numbers. No formation energy or thermal conductivity was compared. Those cases had ε∞ from VASP's finite field at one k-point, so the index and κ with our DFT code's ε∞ haven't been compared with measurements.", "properties": {"density": {"bar": "met", "least_change_taken_as_resolved": "12%"}, "Young's modulus": {"bar": "missed, with an error in a change of 21% (23% among films), against a bar of 11% and 64% for predicting no change", "least_change_taken_as_resolved": "26%"}, "refractive index": {"bar": "missed, with an error in a change of 4.1% among films, against a bar of 3.5% and 19% for predicting no change", "least_change_taken_as_resolved": "7%"}, "dielectric constant κ": {"bar": "missed, with an error in a change of 37% (45% among films), against a bar of 15% and 90% for predicting no change", "least_change_taken_as_resolved": "57%"}, "mean bond length": {"bar": "missed, with an error in a change of 2.7% among films, against a bar of 2% and 22% for predicting no change", "least_change_taken_as_resolved": "4%"}, "mean coordination number": {"bar": "missed, with an error in a change of 13% (15% among films), against a bar of 10% and 69% for predicting no change", "least_change_taken_as_resolved": "17%"}}}, "atoms_in_the_cell": {"In": 22, "O": 61, "Sn": 14}, "density_g_per_cm3": 7.041, "youngs_modulus_gpa": 130.75, "mean_coordination": 6.111, "mean_bond_length_angstrom": 2.145, "formation_energy_ev_per_atom": -1.812, "static_dielectric_constant": 17.955, "refractive_index": 2.194, "bulk_modulus_gpa": 128.423, "shear_modulus_gpa": 49.143, "electronic_dielectric_constant": 4.532, "hse06_gap_between_levels_at_gamma_ev": 2.225, "failures": [], "structure_from_the_learned_potential": {"cubic_cell_side_angstrom": 10.688, "positions_angstrom": {"In": [[2.887, 10.02, 4.825], [8.86, 9.31, 9.765], [3.297, 2.563, 0.115], [8.133, 3.742, 10.306], [0.714, 6.921, 9.452], [9.23, 4.502, 7.4], [2.967, 3.902, 4.526], [3.262, 1.348, 7.562], [6.994, 9.305, 3.484], [8.156, 1.449, 7.267], [10.182, 9.531, 4.05], [9.225, 6.611, 1.65], [5.606, 3.693, 8.11], [3.372, 6.977, 7.167], [9.557, 3.974, 4.177], [5.383, 1.58, 4.882], [8.98, 7.441, 6.178], [1.113, 6.592, 4.665], [1.963, 4.298, 7.967], [0.885, 1.367, 2.456], [4.092, 10.376, 1.983], [3.375, 9.473, 9.489]], "O": [[10.34, 8.084, 0.213], [9.67, 2.044, 3.329], [7.318, 4.9, 8.77], [4.743, 8.313, 8.084], [6.697, 2.316, 9.257], [6.866, 0.452, 5.97], [5.267, 9.402, 0.328], [4.377, 10.603, 6.163], [1.789, 0.109, 6.612], [7.027, 8.154, 6.901], [7.535, 4.457, 3.743], [7.77, 5.755, 6.504], [0.298, 8.369, 5.67], [9.375, 2.877, 6.038], [9.298, 2.683, 8.727], [10.448, 10.566, 9.102], [5.234, 6.475, 9.912], [7.363, 2.866, 1.341], [4.616, 6.888, 1.709], [1.403, 3.432, 9.96], [4.783, 0.213, 8.688], [10.065, 5.706, 5.362], [2.332, 0.864, 9.491], [2.613, 8.761, 2.938], [5.056, 3.688, 3.835], [9.762, 8.151, 8.092], [1.563, 5.862, 0.655], [10.054, 10.377, 2.12], [3.739, 3.175, 8.742], [2.379, 5.333, 6.17], [1.051, 3.089, 4.554], [3.035, 7.917, 5.33], [3.764, 0.907, 3.646], [1.003, 0.287, 4.255], [4.803, 1.3, 0.763], [7.922, 0.133, 0.367], [0.175, 5.431, 8.135], [9.806, 0.215, 6.402], [1.883, 8.441, 8.226], [5.656, 6.473, 4.3], [0.089, 7.746, 2.902], [6.951, 0.641, 3.106], [7.493, 7.728, 9.75], [3.794, 2.631, 5.99], [10.329, 5.031, 2.589], [1.12, 2.408, 7.534], [1.999, 3.005, 1.836], [4.454, 4.281, 0.839], [7.725, 8.168, 1.856], [6.524, 3.153, 6.29], [10.191, 2.18, 0.654], [5.012, 9.089, 3.49], [2.659, 5.755, 3.497], [2.744, 5.995, 8.976], [5.167, 5.593, 7.086], [2.007, 10.656, 1.285], [8.464, 8.68, 4.636], [7.159, 5.653, 1.165], [2.556, 8.12, 0.146], [9.667, 5.131, 0.041], [7.379, 10.448, 8.559]], "Sn": [[3.998, 7.3, 3.595], [0.424, 1.645, 5.771], [0.374, 1.744, 9.439], [0.525, 4.174, 0.994], [1.145, 8.823, 1.484], [3.501, 6.058, 0.211], [8.507, 1.218, 1.95], [6.255, 7.519, 0.654], [6.326, 4.93, 5.299], [6.118, 4.266, 2.177], [6.464, 6.753, 8.248], [5.911, 9.804, 7.195], [0.397, 9.536, 7.386], [6.173, 0.571, 10.155]]}}, "structure_relaxed_by_dft": {"cubic_cell_side_angstrom": 10.679, "positions_angstrom": {"In": [[2.879, 10.011, 4.818], [8.862, 9.314, 9.765], [3.294, 2.575, 0.1], [8.136, 3.746, 10.302], [0.678, 6.875, 9.436], [9.21, 4.48, 7.391], [2.957, 3.887, 4.484], [3.262, 1.344, 7.543], [6.967, 9.285, 3.564], [8.156, 1.427, 7.245], [10.191, 9.499, 4.035], [9.208, 6.613, 1.657], [5.601, 3.695, 8.095], [3.367, 6.974, 7.168], [9.531, 3.98, 4.178], [5.382, 1.578, 4.869], [8.984, 7.414, 6.187], [1.123, 6.574, 4.658], [1.972, 4.283, 7.926], [0.883, 1.357, 2.429], [4.098, 10.394, 1.979], [3.373, 9.468, 9.486]], "O": [[10.342, 8.08, 0.214], [9.655, 2.05, 3.335], [7.309, 4.908, 8.77], [4.737, 8.315, 8.084], [6.683, 2.331, 9.261], [6.873, 0.423, 5.94], [5.264, 9.407, 0.323], [4.385, 10.581, 6.139], [1.794, 0.099, 6.603], [7.018, 8.135, 6.885], [7.515, 4.482, 3.734], [7.764, 5.732, 6.482], [0.315, 8.356, 5.666], [9.355, 2.855, 6.028], [9.288, 2.672, 8.728], [10.442, 10.56, 9.083], [5.222, 6.493, 9.908], [7.357, 2.856, 1.349], [4.628, 6.863, 1.732], [1.406, 3.446, 9.946], [4.782, 0.225, 8.669], [10.059, 5.704, 5.34], [2.333, 0.861, 9.484], [2.593, 8.737, 2.959], [5.041, 3.712, 3.823], [9.756, 8.132, 8.094], [1.561, 5.873, 0.672], [10.018, 10.374, 2.122], [3.738, 3.166, 8.718], [2.393, 5.326, 6.142], [1.041, 3.099, 4.554], [3.049, 7.917, 5.342], [3.747, 0.924, 3.64], [0.998, 0.294, 4.24], [4.801, 1.318, 0.759], [7.914, 0.147, 0.367], [0.177, 5.411, 8.088], [9.8, 0.199, 6.397], [1.879, 8.428, 8.243], [5.666, 6.541, 4.358], [0.094, 7.723, 2.894], [6.916, 0.638, 3.131], [7.488, 7.738, 9.752], [3.784, 2.626, 5.968], [10.311, 5.025, 2.586], [1.107, 2.397, 7.518], [2.01, 3.011, 1.849], [4.445, 4.281, 0.83], [7.705, 8.165, 1.9], [6.507, 3.143, 6.27], [10.198, 2.188, 0.658], [4.99, 9.097, 3.476], [2.669, 5.754, 3.479], [2.736, 5.974, 8.966], [5.157, 5.595, 7.082], [2.007, 10.622, 1.276], [8.479, 8.646, 4.639], [7.161, 5.648, 1.157], [2.604, 8.1, 0.166], [9.674, 5.154, 0.027], [7.374, 10.441, 8.544]], "Sn": [[3.999, 7.299, 3.608], [0.414, 1.638, 5.751], [0.378, 1.747, 9.431], [0.528, 4.177, 1.0], [1.171, 8.775, 1.48], [3.498, 6.068, 0.212], [8.483, 1.201, 1.978], [6.252, 7.529, 0.67], [6.301, 4.94, 5.291], [6.108, 4.261, 2.158], [6.451, 6.756, 8.254], [5.908, 9.79, 7.185], [0.405, 9.515, 7.381], [6.168, 0.583, 10.143]]}}, "run_times": ["r²SCAN response to a field in our DFT code, 4 runs (97 atoms): 27 to 28 s each on one H100."]}